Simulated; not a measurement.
{"formula": "MgRuCuGa", "space_group": "Pmmm", "property": "Mössbauer parameters", "of": {"nucleus": "99Ru"}, "method": {"name": "r²SCAN", "program": "dft", "known_error": "In our tests its isomer shifts missed 11 measured ones by 0.06 mm/s on average, of a range of 1.9."}, "notes": ["The parameters are for atoms at rest. Velocities are for the γ ray of 89.4 keV. The coupling is eQVzz, for the excited level's tabulated quadrupole moment Q of +231 mb (Stone, IAEA, INDC(NDS)-0833, 2021).", "The isomer shift is against Ru metal, from the density at the nucleus by a straight line that is fitted to the measured shifts of 11 sites. Four of those are complex ions, which we calculated in salts of our own choice. We haven't compared this nucleus's calculated couplings with measured ones."], "structure": {"cell": {"a": 3.21, "b": 4.085, "c": 4.209}, "sites": [["Mg", "1a", 0, 0, 0], ["Ru", "1d", 0.5, 0, 0.5], ["Cu", "1f", 0.5, 0.5, 0], ["Ga", "1g", 0, 0.5, 0.5]], "relaxed_in": "r²SCAN", "starting_structure": "a calculated one from the Alexandria database"}, "values": {"sites": {"Ru": {"isomer_shift_mm_per_s": -0.59, "quadrupole_coupling_mm_per_s": -0.11, "Vzz_1e21_V_per_m2": -1.45, "asymmetry": 0.8, "Vzz_axis": "along c"}}}, "ground_state": {"method": "r²SCAN", "program": "dft", "energy_above_hull_meV_per_atom": 37, "magnetic_order": "none"}, "notes_on_the_results": {"notes": ["By Löwdin's projections, Ru's d orbitals hold 7.85 electrons, and dxy + dx²−y² − (dxz + dyz)/2 − dz² is −0.31, with z along the axis of Vzz. These counts move charge from anions to cations, so they compare only between sites with like neighbours, and to about 0.03 electron. A positive imbalance makes Vzz more positive, but uneven p orbitals, which aren't counted, often outweigh it."]}, "run_times": {"this_property": ["r²SCAN single point with electric field gradients, 2 runs (4 atoms): 13 s (6,760 k-points) and 26 s (18,000 k-points) on 16 vCPUs (AMD EPYC).", "r²SCAN single point (4 atoms, 3,584 k-points): 46 s on 4 vCPUs (AMD EPYC).", "Together these used 13 vCPU-minutes."]}}